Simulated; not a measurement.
{"formula": "CrHPO3·2H2O", "space_group": "P2_12_12_1", "property": "effective masses", "method": {"name": "r²SCAN+U without spin–orbit coupling or phonons, as the bare bands' conductivity masses, averaged over each edge's carriers at 300 K", "program": "The DFT code and BoltzTraP2 26.3.1"}, "notes": ["A carrier's mass is the harmonic mean over directions.", "The distance to the next band is the least at one k-point, among the states within 0.1 eV of the edge.", "The moments are held in their order, which a real crystal may have lost at 300 K. Another order, even of nearly the same energy, can halve or double a heavy mass.", "Values are capped at 50 mₑ. A heavier mass is only rough, and the interpolation's noise can make it far too light.", "These masses can depend strongly on the U, and with the same U two codes differed by a quarter in one of our tests. Real carriers in such a crystal may hop as small polarons, which are left out.", "Coordinates of k are in the reciprocal axes of the conventional cell.", "The remaining notes are on the crystal's structure and ground state.", "In our tests on oxides, the gap in r²SCAN with a U missed measured ones by 0.5 eV on average, and was about as often too wide as too narrow.", "r²SCAN+U can choose the wrong magnetic order, or give one to a crystal that really has none."], "caution": "Some of these results are doubtful; see the notes after them.", "values": {"electron_mass_mₑ": 7.3, "electron_masses_by_direction_mₑ": {"along b": 2.8, "along c": 33, "along a": "over 50"}, "electron_density_of_states_mass_mₑ": 8.1, "effective_density_of_conduction_states_at_300_K_per_cm3": 5.8e+20, "conduction_bottom_at": "Γ", "distance_to_the_next_conduction_band_of_its_spin_eV": 0.18, "hole_mass_mₑ": "over 50", "hole_masses_by_direction_mₑ": {"along a": "over 50", "along c": "over 50", "along b": "over 50"}, "hole_density_of_states_mass_mₑ": 34, "effective_density_of_valence_states_at_300_K_per_cm3": 5.1e+21, "valence_top_at": "zone-boundary point k = (0, 0, 0.5)", "distance_to_the_next_valence_band_of_its_spin_eV": 0.0}, "structure": {"cell": {"a": 6.755, "b": 7.501, "c": 9.19}, "sites": [["Cr", "4a", 0.2272, 0.034, 0.0934], ["H", "4a", 0.0229, 0.448, 0.1561], ["H", "4a", 0.0709, 0.6455, 0.1784], ["H", "4a", 0.1209, 0.3207, 0.9375], ["H", "4a", 0.1309, 0.6944, 0.8883], ["H", "4a", 0.1926, 0.6228, 0.5341], ["P", "4a", 0.016, 0.3173, 0.6489], ["O", "4a", 0.0048, 0.4699, 0.5382], ["O", "4a", 0.0245, 0.8816, 0.6955], ["O", "4a", 0.0356, 0.0578, 0.3081], ["O", "4a", 0.191, 0.2967, 0.0308], ["O", "4a", 0.217, 0.2237, 0.644]], "relaxed_in": "r²SCAN+U (U = 1 eV on Cr)", "starting_structure": "a calculated one from the Materials Project"}, "ground_state": {"method": "r²SCAN+U", "program": "dft", "energy_above_hull_meV_per_atom": 49, "magnetic_order": "antiferromagnetic"}, "notes_on_the_results": {"notes": ["Electrons, whose edge lies at Γ: 2.75 mₑ along b, 33.2 along c and 68 along a, with a harmonic mean of 7.34. Their density-of-states mass, with all bands and valleys, is 8.13 mₑ. At the edge's own wavevector, the next band of its spin lies 0.36 eV higher. Among the states within 0.1 eV of the edge, that vertical distance falls to about 0.18 eV.", "The valence band comes within 0.02 eV of its top at Γ too.", "Holes, whose edge lies at the zone-boundary point k = (0, 0, 0.5): 180 mₑ along a, 290 along c and 590 along b, with a harmonic mean of 280. Their band comes within 0.02 eV of that edge at Γ, where the gap counts as direct. Their density-of-states mass, with all bands and valleys, is 34.4 mₑ. At the edge's own wavevector, the next band of its spin lies 0.01 eV lower. Among the states within 0.1 eV of the edge, that vertical distance falls to zero.", "The gap of these bands, 2.67 eV, is well under HSE06's, 4.51, but HSE06 can overstate the gaps of such compounds, so either may be the nearer."], "on_the_method": {"known_error": "We have no test on magnets or on bands as narrow as its electrons' and holes', whose masses depend strongly on the functional and the U, and whose real carriers often hop as small polarons."}}, "run_times": {"this_property": ["r²SCAN+U single point with band energies, 6 runs (48 atoms, 96 k-points, spin-polarised): from 48 s (bands at 1 k-point) to 4.2 min (bands at 320 k-points) on 16 vCPUs (AMD EPYC), summing to 16 min.", "BoltzTraP2, band interpolation and Boltzmann transport (48 atoms, 8 bands, 491 irreducible k-points): 7 s on 4 vCPUs (AMD EPYC).", "Together these used 4.4 vCPU-hours."]}}